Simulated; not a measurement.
{"formula": "PrRhSi2", "space_group": "Cmcm", "property": "surface energy and work function", "of": {"face": "(0 0 1)", "termination": "PrRhSi2, with PrRhSi2 at 2.09 Å beneath it as cut"}, "method": {"name": "r²SCAN on a slab", "program": "our DFT code", "known_error": "In our r²SCAN tests, work functions were 0.2 eV too low on average and up to 0.7 (37 faces of 16 crystals), and five elements' mean surface energies within 21% of measurement; compounds' are untested."}, "notes": ["The surface stress is rough: in our test on one face of a metal, it went from 0.8 to 1.9 N/m with the mesh and the thickness.", "The cut breaks 16.6 Pr–Si (3.19 to 3.20 Å), 11.1 Pr–Rh (3.25 Å), 5.5 Rh–Si (2.40 Å) and 2.8 Si–Si (2.49 Å) bonds per nm², for the two new faces together.", "The slab is bare and stoichiometric. A learned potential (PET-OMat) chose its cut and starting positions, from which r²SCAN relaxed it. A reconstruction may have been missed, and no other thickness was tried.", "The remaining notes are on the crystal's structure and ground state.", "Pr is calculated as trivalent, with its 4f electrons held in the core, so their moment and levels are left out. Its PAW file is pslibrary's, regenerated with an added f projector that was set by agreement with VASP."], "structure": {"cell": {"a": 4.293, "b": 16.811, "c": 4.184}, "sites": [["Pr", "4c", 0, 0.1056, 0.25], ["Rh", "4c", 0, 0.3194, 0.25], ["Si", "4c", 0, 0.4597, 0.25], ["Si", "4c", 0, 0.7507, 0.25]], "relaxed_in": "r²SCAN", "starting_structure": "a calculated one from the Materials Project", "slab": {"atoms": 24, "thickness_A": 12.6, "surface_cell": {"a": 4.29, "b": 8.68, "gamma": 75.7}}}, "values": {"surface_energy_J_per_m2": 1.34, "work_function_eV": 3.87, "tensile_surface_stress_averaged_over_directions_N_per_m": 2.1, "outer_atoms_move_out_from_slab_middle_A": {"Pr": -0.07, "Rh": 0.04, "Si": {"least": -0.16, "greatest": 0.0}}}, "ground_state": {"method": "r²SCAN", "program": "our DFT code", "energy_above_hull_meV_per_atom": 1, "magnetic_order_without_4f_moments": "none"}, "run_times": {"this_property": ["The learned potential PET-OMat, first guess at the structure, which DFT may not use (8 atoms): 9 s on 4 vCPUs (AMD EPYC).", "The learned potential PET-OMat, screening and relaxations of candidate slabs, 3 runs (at most 112 atoms): from 32 s (1 face) to 3.3 min (13 faces) on 16 vCPUs, summing to 4.7 min.", "Our DFT code, r²SCAN relaxation in a fixed cell, 3 runs (cell with vacuum): from 16 s (16 atoms, 81 k-points, 5 steps) to 34 s (24 atoms, 45 k-points, 6 steps) on 16 vCPUs (AMD EPYC), summing to 79 s.", "Our DFT code, r²SCAN single point, 6 runs: from 13 s (8 atoms, 1,456 k-points) to 34 s (24 atoms, 91 k-points, cell with vacuum) on 16 vCPUs, summing to 2.2 min.", "Together these used 2.2 vCPU-hours.", "These runs were for 3 cuts of its faces together."]}}